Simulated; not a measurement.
{"film": "amorphous In–Sn oxide (In:Sn = 9:1)", "defect": "an oxygen vacancy", "series": "Oxygen vacancies in amorphous In–Sn oxide (In:Sn = 9:1), from site to site", "method": "Plane-wave PAW DFT in our DFT code, at the one k-point (¼, ¼, ¼) and at the film's own fixed lattice. r²SCAN found the structures, with the middle of a smooth cutoff at 330 eV in the searches and then at 540 eV. HSE06, DD-PBE0 and HISS are single points at those structures, at 510 eV. DD-PBE0 has 1/ε∞ = 0.242 of exact exchange, by the film's calculated ε∞, and HISS is a double range-separated hybrid. An even number of electrons was relaxed without spin, and then tested for a lower magnetic state in r²SCAN, but in the hybrids only at saddles with a narrow gap. \"HSE06, relaxed\" is no single point, but has each structure converged again in HSE06. At each charge DFT relaxed starting structures about the site, and for a full shell that stayed there a learned potential proposed more. The lowest form at the site was taken, which needn't be the lowest in the cell. Where hops were searched, it then settled, step by step, into any lower minimum that it reaches with its electrons kept, either over less than 0.2 eV or, if that minimum is no hop away, by a way no higher than its lowest hop. Values are for the settled form unless they say otherwise. A vacancy lies at that O site of the perfect film which is left over when all O are matched to those by the least movement, so it can move while trapped electrons stay on some of the same metals. An ionised one often settles at another site, and its main level then includes that move. Annealing, which wasn't done, would let an ionised one find lower sites and the glass close up further about it, and so raise its levels. Where no other start held two electrons, some moved metals or an O by 1 to 3 Å to make room for them, and how fast such a form arises is unknown. A formation energy has the Fermi level at the conduction edge, counts O from ½O₂ and H from ½H₂ at rest, and has Kumagai and Oba's correction for a charge's images. A level (q/q′) is the Fermi level at which those charges tie. Levels are counted from the same method's conduction edge in the perfect cell, with its atoms at rest, so a negative one is in the gap and a positive one in the band. That edge is at Γ, from a 2×2×2 mesh. Electrons that spread over more than a quarter of the atoms are the band's, and give no value. Atoms' shares and charges, lengths and harmonic wavenumbers are r²SCAN's. A free energy adds the ideal gas and three modes for each atom that comes or goes, and no other change in the film's vibrations or edges. To see whether the glass itself had relaxed, each full shell's form was undone, with any missing O put back in the best of up to 25 holes. A form one hop away wasn't, and may include such a gain. It's the end of one of the lowest few hops, and others may end lower. A metal counts as bonded to O and to H within 2.65 and 2.45 Å for In and 2.6 and 2.35 Å for Sn. A bond to O is broken or made if it passes that by 0.15 Å on both sides. Coordinates are in Å from the O, the vacant site, the H or the middle of two H.", "film's_making": "The film is modelled by 6 cubic and periodic cells of 153 atoms, with no surface and no hydrogen of their own. They're fully oxidised (In at +3, Sn at +4), so no cation dopes them, and they have no carriers. A learned potential cooled each from a melt, at 30 K/ps from 1,900 to 700 K, at no pressure. Its cations began mixed at random, and cells so small can't show whether they would separate. 6 more of this film's cells were dropped for beginning to crystallise. r²SCAN relaxed the cells to zero pressure, though a cube keeps a shear stress, mostly of 1 to 2 GPa, and aged them: it put a vacancy (neutral, and +2) or a proton at each O, or a hydride beside each metal atom, relaxed, undid that and relaxed again, and kept forms that were over 0.04 eV lower with no O–O or metal–metal bond. A wider search can still find lower ones. A sputtered or ALD film isn't made so, and its structure may differ.", "known_errors": "A random sample of defects was repeated, across some tens of amorphous oxides of In or Sn with various other cations. At the same structures, 34 r²SCAN levels differed in VASP by 0.03 eV, and 70 formation energies by 0.05 (root mean squares; 2 and 4% of the gap). From each method's conduction edge, 136 levels lay on average 0.53 eV higher in r²SCAN than in the RPA with G₀W₀'s edge, and 0.38 higher in HSE06 (20 and 14% of G₀W₀'s gap). DD-PBE0's and HISS's differed from the RPA's by 2 and 4% of it (root mean squares), though their gaps are 19 and 23% wider. None of those was a one-electron level, or that of a hydroxyl's own search. The following tests are of the same methods in amorphous In–Ga–Zn oxides, and not in this film. At 34 sites r²SCAN's search was repeated with twice the effort and another seed. Of their 60 forms, 49 kept their energy within 0.05 eV. Seven came out lower, by up to 0.4 eV (about 30% of r²SCAN's gap), and four higher, by up to 0.75. Forms in five compositions were relaxed again in cells eight times as large, in r²SCAN at the lower cutoff and with no new search. Some bare vacancies then gave their electrons to the band, and fell by 0.4 to 1.5 eV (30% of r²SCAN's gap or more), so the small cell can hold forms that a film wouldn't. They were all three neutral ones whose filled level lay within 0.3 eV of the conduction edge, three of 13 from there to 0.7, and seven of nine at +1 within 0.6, but none of 13 deeper forms. With electrons kept at the defect, 39 levels moved by 0.05 eV (root mean square; 4% of that gap), and 81 formation energies by 0.06, but 20 others, in which more than five atoms move over 0.5 Å, by 0.18 (15%). Where the ionised vacancy barely stays at its site, how far it settles depends on the search. ", "lab_check": "Nothing that this method gives for defects in this film has been checked against measurements. Against six measured amorphous oxides with Sn or Mg, HSE06's gaps were on average 31% too narrow, and HISS's and DD-PBE0's 12 and 15% off (root mean squares). What follows is of the same method in oxides of In, Ga and Zn alone. We found no measured thermodynamic level or formation energy of this defect in an amorphous film, so those and their trends with composition are unchecked. In crystalline ZnO, each method makes the vacancy deep, with no stable +1 charge, as is observed. Its filled level's depth there was 32% (1.0 eV) less than its absorption peak's energy in HSE06, which misses our bar of 0.8 eV, and 9 to 11% less in DD-PBE0 and HISS. With no bar set, 53 neutral vacancies' filled levels in amorphous InGaZnO₄ were compared with the mean optical depths of states in two sorts of transistor, which were put down to vacancies only by comparison with DFT. On average HSE06's were 17 and 31% too shallow, DD-PBE0's 36 and 13% too deep, and HISS's within 15%. HSE06's gap of amorphous InGaZnO₄ is 21% under measured ones, and DD-PBE0's and HISS's are 8 to 9% over.", "cell": {"atoms": "In54 Sn6 O93", "side_Å": 12.66, "film's_density_g/cm³": 6.94}, "site": "cell 1, site 100 (In3Sn), an O that was chosen at random, apart from its cell's others", "that_O_in_the_perfect_film": {"its_metals_(and_how_many_O_each_has)": "In at 2.07 Å (5 O), Sn at 2.10 Å (6 O), In at 2.28 Å (6 O), In at 2.34 Å (6 O)", "Bader_charge_e": -1.3, "electron's_potential_energy_over_the_mean_at_O_eV": -0.3, "atoms_within_3.5_Å_xyz": "O 0.00 0.00 0.00; In 0.79 1.48 -1.21; Sn 0.73 -1.95 -0.19; In 0.26 -0.03 2.27; In -1.74 -0.54 -1.48; O -1.47 -2.21 -0.16; O 0.13 -1.67 -2.23; O 1.26 -1.84 1.78; O -1.06 1.24 -2.46; O 2.60 -1.30 -0.75; O -2.78 1.08 -0.44; O -0.51 1.88 2.40; O 2.24 0.72 2.01; O -2.05 -0.50 2.29; In -2.35 1.53 1.56; O 0.55 3.32 -0.38"}, "cell's_gap_eV": {"r²SCAN": 0.95, "HSE06": 1.93, "DD-PBE0": 2.54, "HISS": 2.89, "HSE06, relaxed": 1.98}, "calculated_static_permittivity_in_the_correction": 17.5, "charges": [{"charge": "+2", "starting_structures": "28, of which 3 went to another place or bonding", "has_settled_at_another_O_site": {"its_metals_(and_how_many_O_each_has)": "Sn at 2.06 Å (6 O), In at 2.18 Å (6 O), In at 2.27 Å (6 O)", "Bader_charge_e": -1.31, "electron's_potential_energy_over_the_mean_at_O_eV": 0.25}, "from_the_chosen_site_Å": 3.0, "film's_change": {"furthest_move": "O by 2.56 Å", "move_over_0.5_Å": "8 O and 1 Sn", "bonds_broken": "7 In–O and 1 Sn–O", "bonds_made": "8 In–O and 1 Sn–O"}, "atoms_within_3.5_Å_xyz": "In 0.98 -2.00 -0.45; In 1.84 1.57 -0.41; O -2.30 0.79 0.62; O 1.56 -1.06 1.74; O -1.23 -2.29 0.04; O 2.45 -0.49 -0.79; O 0.90 1.16 -2.28; O -0.08 -1.70 -2.27; Sn -2.33 -1.25 1.25; O 0.30 2.99 -0.10; In -0.94 0.34 -2.89; In -1.73 2.58 -0.45; O -0.21 1.75 2.86", "formation_energy_eV": {"r²SCAN": 1.9, "HSE06": 1.93, "DD-PBE0": 2.49, "HISS": 2.97}, "of_which_the_images'_correction_in_r²SCAN_eV": 0.31, "a_lower_form_one_hop_away": {"hop": "the vacancy moves", "barrier_in_r²SCAN_eV": 0.31, "formation_energy_eV": {"r²SCAN": 1.62, "HSE06": 1.61, "DD-PBE0": 2.17, "HISS": 2.59, "HSE06, relaxed": 1.72}}, "formation_energy_at_the_chosen_site,_before_it_settles_eV": {"r²SCAN": 2.58, "HSE06": 2.78, "DD-PBE0": 3.32, "HISS": 3.99, "HSE06, relaxed": 2.8}}, {"charge": "+1", "starting_structures": "4, of which 4 gave electrons to the conduction band", "no_form": "r²SCAN found none here, and the hybrids weren't tried."}, {"charge": "0", "starting_structures": "35, of which 9 gave electrons to the conduction band", "trapped_electrons": {"of_the_highest_filled_level": "In with 4 O has 26% (and gains 0.77 e), Sn with 5 O has 6% (and gains 0.26 e)", "closest_of_those_metals": "In–Sn at 3.22 Å, against 3.58 in the perfect film"}, "film's_change": {"furthest_move": "In by 0.34 Å"}, "atoms_within_3.5_Å_xyz": "In 0.78 1.24 -0.96; Sn 0.74 -1.91 -0.25; In 0.26 -0.07 2.44; O -1.40 -2.04 -0.13; In -1.86 -0.57 -1.60; O 1.21 -1.77 1.72; O 0.10 -1.63 -2.25; O -2.74 1.00 -0.38; O 2.65 -1.31 -0.75; O -1.21 1.19 -2.54; O -0.47 1.85 2.42; O 2.23 0.71 2.04; O -2.01 -0.49 2.33; In -2.32 1.55 1.59; O 0.58 3.23 -0.43", "trapped_electrons'_Kohn–Sham_level_eV": {"r²SCAN": -0.24, "HSE06": -0.65, "DD-PBE0": -1.24, "HISS": -1.08}, "formation_energy_eV": {"r²SCAN": 3.67, "HSE06": 3.43, "DD-PBE0": 3.44, "HISS": 3.93}}], "level_(+2/0)_from_the_conduction_edge_eV": {"r²SCAN": 0.89, "HSE06": 0.75, "DD-PBE0": 0.47, "HISS": 0.48}, "that_level_with_the_lower_forms_one_hop_away_eV": {"r²SCAN": 1.02, "HSE06": 0.91, "DD-PBE0": 0.63, "HISS": 0.67}, "stable_charge_at_the_conduction_edge,_before_any_hop": {"r²SCAN": "+2", "HSE06": "+2", "DD-PBE0": "+2", "HISS": "+2"}, "those_methods_agree_on_it": true, "levels_with_every_charge_at_the_chosen_site_eV": {"(+2/0)": {"r²SCAN": 0.55, "HSE06": 0.33, "DD-PBE0": 0.06, "HISS": -0.03}}, "notes": ["At charge +2, relaxing in HSE06 led to another structure, with a move of 0.6 Å, so that has no value.", "At charge 0, in r²SCAN, the highest filled level lies over the conduction edge or within 0.3 eV of it, so in a larger cell the band may take its electrons.", "At charge 0, relaxing in HSE06 led to another structure, with a move of 0.6 Å, so that has no value.", "At charge 0, r²SCAN's search found a way under 0.2 eV high on which it gives electrons to the conduction band."], "note_on_the_runs": "A run of rough relaxations has up to four, with the time of all and the steps of the longest.", "run_times": ["rough r²SCAN relaxations of a search, in our DFT code, 37 runs (152 to 153 atoms): 58 to 1,608 s each on 4 vCPUs (AMD EPYC, Intel Xeon).", "relaxations with a learned potential, and not DFT, 2 runs (152 atoms): 7 to 9 s each on one shared H100.", "r²SCAN relaxation and single point, in our DFT code, 4 runs (152 to 153 atoms): 137 to 335 s each on 8 vCPUs (AMD EPYC, Intel Xeon).", "single points in HSE06, DD-PBE0, HISS, with the search for lower states, in our DFT code, 4 runs (152 to 153 atoms): 35 to 49 s each on one H100.", "HSE06 relaxation and single point, in our DFT code, 4 runs (152 to 153 atoms): 20 to 26 s each on one H100.", "the molecule O₂ in each method, in our DFT code (2 atoms): 290 s on 8 vCPUs (AMD EPYC).", "r²SCAN force constants by finite differences, in our DFT code (153 atoms): 146 s on 8 vCPUs (AMD EPYC).", "single points in r²SCAN, HSE06, DD-PBE0, HISS, with the search for lower states, in our DFT code (153 atoms): 130 s on one H100.", "single points in HSE06, with the search for lower states, in our DFT code (153 atoms): 33 s on one H100."]}